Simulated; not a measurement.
{"formula": "Cs3Pa3ZrTe8", "space_group": "R-3m", "property": "magnetic ground state among collinear orders", "method": {"name": "r²SCAN+rVV10", "program": "dft", "known_error": "On compounds of Ce, Yb and the actinides in our tests, it told rightly whether a magnet has a net moment or is an antiferromagnet in 29 of 41, and gave moments to 30 of 43 that have no magnetic order. Its competing phases and elements may have used any of our builds. Put on one zero, their energies agreed within 0.13 meV per atom in nine of ten, but about one magnetic run in fifty ended in another state."}, "notes": ["The moments are spins alone, and a site's is that within a sphere whose radius is about 0.4 of its atom's shortest bond.", "A label such as Te1 counts that element's sites, in the structure's order.", "The values with spin–orbit coupling rest on a further run, with no atom moved and the spins started along c. All the others leave it out.", "Few compounds of Pa have been made, so a missing competing phase is likelier than usual.", "A partly filled 5f shell has several states in r²SCAN, and a calculation can end in one that is up to 0.1 eV per atom above the lowest, with another gap and another ranking of the magnetic orders. In our tests, r²SCAN's volumes for metals with moments on uranium, plutonium or americium ran from 6% too small to 15% too large.", "DFT can miss strong correlation in the 5f bands of protactinium, so the real states at the Fermi level may be quite different.", "r²SCAN+rVV10 can give a metal moments that are too large, or that the real one lacks, and can choose the wrong order."], "caution": "Some of these results are doubtful; see the notes after them.", "structure": {"cell": {"a": 8.68, "c": 27.759}, "sites": [["Cs", "9d", 0.5, 0, 0.5], ["Pa", "9e", 0.5, 0, 0], ["Zr", "3a", 0, 0, 0], ["Te", "6c", 0, 0, 0.2664], ["Te", "18h", 0.1609, 0.8391, 0.0639]], "relaxed_in": "r²SCAN+rVV10", "starting_structure": "a calculated one from the Alexandria database"}, "values": {"magnetic_order": "antiferromagnetic", "kind_of_order_is_decided_in_this_method": false, "net_moment_μB_per_formula_unit": 0.0, "site_moments_μB": {"Pa": [1.35, -1.35], "Zr": [0.57, -0.57], "Te1": [0.04, -0.04], "Te2": [0.03, -0.03]}, "with_spin_orbit": {"sizes_of_spin_moments_μB": {"Pa": 1.24, "Zr": 0.61}}, "without_it_on_the_same_k_points": {"sizes_of_spin_moments_μB": {"Pa": 1.35, "Zr": 0.57}}, "list_of_orders": [{"order": "the ground state's order (spins opposed in none of the Pa–Pa pairs at 4.34 Å and all at 9.59 Å)", "energy_meV_per_magnetic_atom": -0.8}, {"order": "parallel spins", "energy_meV_per_magnetic_atom": 0}, {"order": "spins opposed in 1/3 of the Pa–Pa pairs at 4.34 Å and 2/3 at 9.59 Å", "energy_meV_per_magnetic_atom": 56}, {"order": "spins opposed in 1/3 of the Pa–Pa pairs at 4.34 Å and 5/6 at 9.59 Å", "energy_meV_per_magnetic_atom": 56}]}, "ground_state": {"method": "r²SCAN+rVV10", "program": "dft", "energy_above_hull_meV_per_atom": 50}, "notes_on_the_results": {"notes": ["By their coarse meshes of k-points, the list's energies can be several meV off.", "The moments on protactinium are the spins alone, without the orbital moment, which opposes the spin and is usually as large or larger. The real moments on protactinium, and their order, may be quite different, and in many such metals they vanish.", "The magnetic order is undecided, since the lowest states are too close to rank with confidence. One of them has a net moment of 6.0 μB per formula unit, and the values are for another. Spins are parallel out to 8.68 Å, and opposed in all of the Pa–Pa pairs at 9.59 Å and in all of the Pa–Zr pairs at 9.59 Å. The spins form alternating (001) layers, 9.3 Å apart.", "This is the lowest state found from 13 collinear starts. The list's distances and energies, per Pa or Zr atom, are from rougher runs with fewer k-points, on the structure relaxed from parallel spins. With the full k-points, and relaxed only where that promised a gain, this state lies 0.5 meV per Pa or Zr atom below parallel spins. Relaxing this order promised next to no gain, so its structure is the one to which the parallel start relaxed. The list leaves out further states, from +58 up.", "The Zr ions lie on a symmetry axis and, by a rough count from the net moment, may have their d level partly filled. Uniform strains that split it led to no clearly lower state, but no run started from a Jahn–Teller distortion that alternates from ion to ion. So r²SCAN+rVV10 could have missed a gap that needs such a distortion, or an order of the orbitals or charges.", "Spin–orbit coupling takes the ground state's density of states at the Fermi level from 0.52 to 0.84 per eV per atom. So large a change may come from a sharp peak, and is then unreliable."]}}